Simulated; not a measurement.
{"formula": "C17H13N", "space_group": "C2/c", "property": "band gap", "method": {"name": "HSE06, without phonons or spin–orbit coupling, but for the values that name the coupling", "program": "dft", "known_error": "In our tests on crystals of molecules or rare-gas atoms, HSE06's gap was 2 to 4.6 eV narrower than our G₀W₀'s and 3.8 narrower than one measured band gap, though 0.3 above one edge of absorption."}, "notes": ["The remaining notes are on the crystal's structure and ground state.", "A measured crystal that otherwise matches it is reported with a distortion to a lower symmetry, which the calculated one lacks."], "values": {"band_gap_eV": 4.07, "gap_type": "direct", "valence_top_at": "Γ", "conduction_bottom_at": "Γ", "least_direct_gap_eV": 4.07, "band_gap_with_spin_orbit_eV": 4.07}, "structure": {"cell": {"a": 26.669, "b": 6.418, "c": 7.01, "beta": 102.06}, "sites": [["C", "4e", 0, 0.1644, 0.25], ["C", "8f", 0.0427, 0.1627, 0.7509], ["C", "8f", 0.0455, 0.0549, 0.2551], ["C", "8f", 0.0949, 0.1595, 0.2605], ["C", "8f", 0.097, 0.3535, 0.1711], ["C", "8f", 0.141, 0.0643, 0.3516], ["C", "8f", 0.1438, 0.4481, 0.17], ["C", "8f", 0.1877, 0.1595, 0.3505], ["C", "8f", 0.1893, 0.3509, 0.2588], ["H", "4e", 0, 0.3338, 0.25], ["H", "8f", 0.0617, 0.4276, 0.0974], ["H", "8f", 0.0768, 0.2534, 0.7469], ["H", "8f", 0.1404, 0.0833, 0.9261], ["H", "8f", 0.1447, 0.4029, 0.598], ["H", "8f", 0.2229, 0.0842, 0.4234], ["H", "8f", 0.2258, 0.4246, 0.2572], ["N", "4e", 0, 0.7296, 0.25]], "relaxed_in": "r²SCAN+rVV10", "starting_structure": "a measured one from the Crystallography Open Database"}, "ground_state": {"method": "r²SCAN+rVV10", "program": "dft", "energy_above_hull_meV_per_atom": 168, "band_gap_eV": 3.38, "magnetic_order": "none"}, "notes_on_the_results": {"notes": ["Spin–orbit coupling doesn't change the gap in r²SCAN on this structure, and so is taken not to change HSE06's.", "The remaining notes are on the crystal's structure and ground state.", "Its volume ends 7% smaller than in the measured structure from which it began. The calculation leaves out thermal and zero-point expansion.", "The crystal's relaxation began in space group P-1 with 62 atoms in the primitive cell, and ended within 0.03 Å of the higher symmetry of space group C2/c."]}, "run_times": {"this_property": ["HSE06 single point with band energies (62 atoms, 12 k-points, bands at 7 k-points): 27 s on 16 vCPUs (AMD EPYC).", "r²SCAN single point, 2 runs (62 atoms): 8 s (24 k-points) and 17 s (90 k-points) on 16 vCPUs (AMD EPYC).", "r²SCAN single point with band energies, 2 runs (62 atoms, 24 k-points): 16 s (bands at 30 k-points) and 22 s (bands at 103 k-points) on 16 vCPUs (AMD EPYC).", "r²SCAN+SOC single point with band energies (62 atoms, 24 k-points, with a search for the band edges over many further k-points): 19 s on 16 vCPUs (AMD EPYC).", "Together these used 29 vCPU-minutes.", "Of these, the runs added for a study of the band edges with spin–orbit coupling (methods run: r²SCAN, r²SCAN+SOC) used 22 vCPU-minutes.", "A calculation may also rest on runs that weren't added for it."]}}